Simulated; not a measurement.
{"formula": "Cs2RhAgH6", "space_group": "P-3m1", "property": "refractive index and optical absorption", "method": {"name": "r²SCAN by independent particles, moved to HSE06's gap, without excitons, local fields, phonons or spin–orbit coupling", "program": "dft", "known_error": "In our tests on 54 crystals with direct gaps over 1.2 eV, it missed the refractive index measured below the gap by 3% on average, while Abbe numbers were about a quarter too high, and absorption near the edge was often only half the measured."}, "notes": ["If this gap lies between the filled and the empty d levels of Rh, excitations within that shell can absorb light far below it.", "The onsets share the error of HSE06's gap. In our tests on 13 compounds of Ru, Rh or Os without moments, to which it gave under 2.3 eV, HSE06's gap was always wider than the measured one, by 0.35 eV on average.", "The remaining notes are on the crystal's structure and ground state.", "The gap in r²SCAN is typically 20 to 30% too narrow, by our tests."], "structure": {"cell": {"a": 6.267, "c": 5.307}, "sites": [["Cs", "2d", "1/3", "2/3", 0.2577], ["Rh", "1a", 0, 0, 0], ["Ag", "1b", 0, 0, 0.5], ["H", "6i", 0.1272, 0.8728, 0.8217]], "relaxed_in": "r²SCAN", "starting_structure": "a calculated one from the Alexandria database"}, "values": {"refractive_index_at_long_wavelengths": 1.93, "electronic_permittivity": 3.73, "refractive_index_at_589_nm": 2.01, "refractive_index_at_589_nm_by_polarisation": {"across c": 1.91, "along c": 2.19}, "birefringence_at_long_wavelengths": 0.204, "birefringence_at_589_nm": 0.273, "abbe_number": 15, "onset_of_direct_absorption_at_1_per_μm_eV": 3.84, "onset_above_band_gap_eV": 0.12, "onset_of_direct_absorption_at_10_per_μm_eV": 3.88, "direct_absorption_at_589_nm_per_μm": 0, "efficiency_of_an_ideal_solar_cell_0.5_μm_thick_by_direct_absorption_percent": 0.2}, "ground_state": {"method": "r²SCAN", "program": "dft", "energy_above_hull_meV_per_atom": 0, "magnetic_order": "none"}, "notes_on_the_results": {"notes": ["Every transition is moved up by 0.69 eV, which makes the least direct gap 3.72 eV, as in HSE06. That is also its band gap.", "The transition across r²SCAN's least direct gap, at L, is forbidden or nearly so: its Kane energy 2|p|²/m is under 0.01 eV. The first transition at that point whose mean Kane energy is 1 eV or more lies 0.16 eV higher.", "The polarisations' onsets lie close together: their spread, from where one reaches 1 per μm to where all do, is 0.03 eV.", "Up to 11 eV, the mean ε₂, smoothed by 0.1 eV, has peaks of 4.9 at 4.1 eV, 5.4 at 6.5 eV and 2.3 at 10.4 eV."]}, "run_times": {"this_property": ["HSE06 single point with band energies (10 atoms, 36 k-points, bands at 2 k-points): 8 s on 16 vCPUs (AMD EPYC).", "r²SCAN single point with independent-particle optics (10 atoms, 150 k-points, 72 bands, k·p interpolation between the k-points): 16 s on 4 vCPUs (AMD EPYC).", "r²SCAN single point with independent-particle optics (10 atoms, 150 k-points, 1 k-point for the optics, 23 empty bands): 5 s on 4 vCPUs (AMD EPYC).", "Together these used 3.5 vCPU-minutes."]}}